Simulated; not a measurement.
{"formula": "BaAgSeF", "space_group": "P4/nmm", "property": "core-level shift in X-ray photoemission", "of": {"line": "F 1s", "reference": "LiF, in space group 225"}, "method": {"name": "r²SCAN without spin–orbit coupling, with a core electron taken out of one atom in a supercell of 64 atoms, and the valence electrons relaxed (ΔSCF). Our own script subtracts the reference crystal's result", "program": "VASP 6.6.1, with our DFT code and pydefect 0.10.1 for a charged supercell's images", "known_error": "We have set no line of F against a measurement. Counted from the valence band's top, O's line in four ionic oxides came out 1.1 to 1.4 eV too high in our tests, and any such error in the reference's line makes this shift too low, unless this crystal shares it."}, "notes": ["The hole leaves the supercell charged. The screening part includes a correction of +0.36 eV for its periodic images, with the electrons' permittivity of 4.3 to 5.5 that our DFT code gives in r²SCAN.", "Counted from the valence band's top, as the known error's measurements of such crystals are too, a shift tells as much of that top as of the atom's charge. Counted from the Fermi level, as most spectra are, the line would lie higher by up to that top's real distance from the conduction band. The top is r²SCAN's, whose error differs between kinds of state, so a small shift between two crystals with unlike tops may be the functional's.", "The reference is counted from its valence band's top, so the shift is higher than it would be from its Fermi level, by up to its gap. The reference's hole is corrected for its periodic images, and that is subtracted with it.", "A positive shift is a higher binding energy than the reference's. The initial-state part is from the level's depth in the ground state, and the screening part is positive where the hole is screened less well than in the reference. Satellites, vibrations and surfaces are left out.", "The level's depth is from the crystal's own cell, and the screening part from two runs of the supercell with the same settings, with the hole and without. There the hole's atom is a species of its own, and the others may have softer PAW files.", "The reference was calculated at its measured structure.", "The remaining notes are on the crystal's structure and ground state.", "r²SCAN puts Cu's and Ag's filled d levels too high, so such a compound's gap is typically 0.6 to 1.1 eV too narrow, and can close."], "structure": {"origin_choice": 2, "cell": {"a": 4.354, "c": 9.489}, "sites": [["Ag", "2a", 0.75, 0.25, 0], ["Ba", "2c", 0.25, 0.25, 0.3411], ["Se", "2c", 0.25, 0.25, 0.8185], ["F", "2b", 0.75, 0.25, 0.5]], "relaxed_in": "r²SCAN", "starting_structure": "a calculated one from the Materials Project"}, "values": {"binding_energy_shift_eV": 2.5, "initial_state_part_eV": 4.11, "screening_part_eV": -1.61, "counted_from": "the valence band's top", "reference_counted_from": "the valence band's top"}, "ground_state": {"method": "r²SCAN", "program": "our DFT code", "energy_above_hull_meV_per_atom": 0, "magnetic_order": "none"}, "notes_on_the_results": {"notes": ["Only the shift is given, since we have no measured line of the reference to set a scale."]}, "run_times": {"this_property": ["Our DFT code, r²SCAN DFPT permittivity and Born charges with their ground state (8 atoms, 100 k-points, further k-points of its own for the field's response): 16 s on 16 vCPUs (AMD EPYC).", "Our DFT code, r²SCAN DFPT permittivity and Born charges with their ground state (2 atoms, 8×8×8 k-mesh, further k-points of its own for the field's response): 19 s on 4 vCPUs (Intel Xeon).", "pydefect, image-charge correction, 2 runs: 1 to 2 s each on 4 vCPUs.", "Its runs, timed or not, include those on its reference."]}}